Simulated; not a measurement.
{"series": "Core levels of the products of the adsorption of the compounds MMe3 on bare Rh(111)", "what_changes": "the central atom M", "about": "These values are gathered from the members' own records, and the series may have further members that aren't given here. A pair of members is compared in the methods that have both. The methods disagree on it if two put it in opposite orders, each by more than any stated margin, and it's otherwise too close to tell if one is within that margin. Signs are counted likewise. A percentage is null where the mean size is within the margin. Agreement between methods doesn't show that they're right.", "quantities": [{"quantity": "shift of the named atom's line from the free molecule's, in eV", "methods_and_checks": ["Plane-wave PAW DFT in VASP 6.6.1, as the difference of total energies with and without a core hole, corrected on a surface for the hole's periodic images. Each functional takes the same structure, which r²SCAN+rVV10 in our DFT code relaxed, mostly from a learned potential's proposal. Each element's binding energies are tied to one measured line, so the functionals' agreement on their size shows little, and it's their changes between members that test them. The runs have a frozen core, and on our test molecules r²SCAN's 2p shifts of Al, Si, P and S were on average 6 to 7% larger than all-electron PySCF's, by up to 0.6 eV, and some metals' were off by as large a share or more. A small shift whose initial- and final-state parts nearly cancel can be off by a larger one. A member with unlike atoms of an element gives the sort that its note names. Unless the quantity names an element, that atom can be of another element from one member to the next, as the one that binds comes first. Outside metals each face has its own zero, its vacuum level, so a change of binding energy between faces includes that of their potentials, and spectra wouldn't show it as it stands. Members can differ in their site and coverage, and their own records have the known errors."], "members": [{"member": "GaMe3", "note": "2p3/2 of Ga in CH3Ga, bonded to C, and to 3 Rh of the surface; counted from free GaMe3's Ga bonded to 3 C; its sort is unchecked against measurements", "r²SCAN": -1.93, "RPBE": -1.92, "PBEsol": -1.69}, {"member": "InMe3", "note": "3d5/2 of In in CH3In, bonded to C, and to 3 Rh of the surface; counted from free InMe3's In bonded to 3 C; its sort is unchecked against measurements", "r²SCAN": -1.69, "RPBE": -1.71, "PBEsol": -1.49}], "agreement": {"margin": 0.1, "all methods": {"on_each_member's_sign": {"agree": 2, "disagree": 0}, "on_each_pair's_order": {"agree": 1, "disagree": 0}}, "RPBE against r²SCAN": {"on_each_member's_sign": {"agree": 2, "disagree": 0}, "on_each_pair's_order": {"agree": 1, "disagree": 0}, "mean_difference": -0.005, "mean_absolute_difference_as_percent_of_the_mean_size": 0.8, "mean_absolute_difference_in_changes_between_members_as_percent_of_their_mean_size": 12.5}, "PBEsol against r²SCAN": {"on_each_member's_sign": {"agree": 2, "disagree": 0}, "on_each_pair's_order": {"agree": 1, "disagree": 0}, "mean_difference": 0.22, "mean_absolute_difference_as_percent_of_the_mean_size": 12.2, "mean_absolute_difference_in_changes_between_members_as_percent_of_their_mean_size": 16.7}}}, {"quantity": "C 1s binding energy from the Fermi level, in eV", "methods_and_checks": ["Plane-wave PAW DFT in VASP 6.6.1, as the difference of total energies with and without a core hole, corrected on a surface for the hole's periodic images. Each functional takes the same structure, which r²SCAN+rVV10 in our DFT code relaxed, mostly from a learned potential's proposal. Each element's binding energies are tied to one measured line, so the functionals' agreement on their size shows little, and it's their changes between members that test them. The runs have a frozen core, and on our test molecules r²SCAN's 2p shifts of Al, Si, P and S were on average 6 to 7% larger than all-electron PySCF's, by up to 0.6 eV, and some metals' were off by as large a share or more. A small shift whose initial- and final-state parts nearly cancel can be off by a larger one. A member with unlike atoms of an element gives the sort that its note names. Unless the quantity names an element, that atom can be of another element from one member to the next, as the one that binds comes first. Outside metals each face has its own zero, its vacuum level, so a change of binding energy between faces includes that of their potentials, and spectra wouldn't show it as it stands. Members can differ in their site and coverage, and their own records have the known errors."], "members": [{"member": "GaMe3", "note": "1s of C in CH3, bonded to 3 H, and to 3 Rh of the surface; its sort is unchecked against measurements", "r²SCAN": 284.06, "RPBE": 284.15, "PBEsol": 284.2}, {"member": "InMe3", "note": "1s of C in CH3, bonded to 3 H, and to 3 Rh of the surface; its sort is unchecked against measurements", "r²SCAN": 284.09, "RPBE": 284.16, "PBEsol": 284.22}], "agreement": {"margin": 0.1, "all methods": {"on_each_member's_sign": {"agree": 2, "disagree": 0}, "on_each_pair's_order": {"agree": 0, "disagree": 0, "too_close_to_tell": 1}}, "RPBE against r²SCAN": {"on_each_member's_sign": {"agree": 2, "disagree": 0}, "on_each_pair's_order": {"agree": 0, "disagree": 0, "too_close_to_tell": 1}, "mean_difference": 0.08, "mean_absolute_difference_as_percent_of_the_mean_size": 0.0, "mean_absolute_difference_in_changes_between_members_as_percent_of_their_mean_size": null}, "PBEsol against r²SCAN": {"on_each_member's_sign": {"agree": 2, "disagree": 0}, "on_each_pair's_order": {"agree": 0, "disagree": 0, "too_close_to_tell": 1}, "mean_difference": 0.135, "mean_absolute_difference_as_percent_of_the_mean_size": 0.0, "mean_absolute_difference_in_changes_between_members_as_percent_of_their_mean_size": null}}}, {"quantity": "shift from the substrate's own line, of a surface atom that the species has changed, in eV", "methods_and_checks": ["Plane-wave PAW DFT in VASP 6.6.1, as the difference of total energies with and without a core hole, corrected on a surface for the hole's periodic images. Each functional takes the same structure, which r²SCAN+rVV10 in our DFT code relaxed, mostly from a learned potential's proposal. Each element's binding energies are tied to one measured line, so the functionals' agreement on their size shows little, and it's their changes between members that test them. The runs have a frozen core, and on our test molecules r²SCAN's 2p shifts of Al, Si, P and S were on average 6 to 7% larger than all-electron PySCF's, by up to 0.6 eV, and some metals' were off by as large a share or more. A small shift whose initial- and final-state parts nearly cancel can be off by a larger one. A member with unlike atoms of an element gives the sort that its note names. Unless the quantity names an element, that atom can be of another element from one member to the next, as the one that binds comes first. Outside metals each face has its own zero, its vacuum level, so a change of binding energy between faces includes that of their potentials, and spectra wouldn't show it as it stands. Members can differ in their site and coverage, and their own records have the known errors."], "members": [{"member": "GaMe3", "note": "3d5/2 of surface Rh bonded to 9 Rh, and to C and Ga of the species; its sort is unchecked against measurements", "r²SCAN": -0.09, "RPBE": -0.13, "PBEsol": -0.15}, {"member": "InMe3", "note": "3d5/2 of surface Rh bonded to 9 Rh, and to C of the species; its sort is unchecked against measurements", "r²SCAN": -0.24, "RPBE": -0.26, "PBEsol": -0.25}], "agreement": {"margin": 0.1, "all methods": {"on_each_member's_sign": {"agree": 1, "disagree": 0, "too_close_to_tell": 1}, "on_each_pair's_order": {"agree": 0, "disagree": 0, "too_close_to_tell": 1}}, "RPBE against r²SCAN": {"on_each_member's_sign": {"agree": 1, "disagree": 0, "too_close_to_tell": 1}, "on_each_pair's_order": {"agree": 1, "disagree": 0}, "mean_difference": -0.03, "mean_absolute_difference_as_percent_of_the_mean_size": 18.2, "mean_absolute_difference_in_changes_between_members_as_percent_of_their_mean_size": 13.3}, "PBEsol against r²SCAN": {"on_each_member's_sign": {"agree": 1, "disagree": 0, "too_close_to_tell": 1}, "on_each_pair's_order": {"agree": 0, "disagree": 0, "too_close_to_tell": 1}, "mean_difference": -0.035, "mean_absolute_difference_as_percent_of_the_mean_size": 21.2, "mean_absolute_difference_in_changes_between_members_as_percent_of_their_mean_size": 33.3}}}]}